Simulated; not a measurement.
{"guest": "Ag", "face": "C54-TiSi₂(131)", "about": "Ag in place of Si, from the face inwards. That bears on whether it gathers at the face of a growing film of TiSi2, or is buried in it. The face was cut from the crystal with a = 4.81, b = 8.27, c = 8.54 Å, with Si and Ti outermost.", "method": "Plane-wave PAW DFT in VASP 6.6.1, with its usual datasets at 450 eV. rev-vdW-DF2 made the structures, from the proposals of the learned potential PET-MAD. RPBE, BEEF-vdW and r²SCAN+rVV10 are single points on those, with all lengths scaled to each one's own lattice. The face is an ideal one, in a small cell with no other defect, and energies are electronic unless they say otherwise. The slab is Ti20Si40, 9.8 Å thick with its lowest 18 atoms held, in a cell of 0.74 nm² by 23.3 Å. Its k-mesh is 3×2 shifted for structures and 4×4 shifted for energies, which are extrapolated from a Gaussian smearing of 0.2 eV, and have a dipole correction. The slab's runs have no spin, and each state was tested for a magnet from one start in rev-vdW-DF2. Against rev-vdW-DF2's, lengths are +0.7% in RPBE, -0.1% in BEEF-vdW, -0.4% in r²SCAN+rVV10. The guest is counted from solid Ag, and the atom that it replaces from solid Si, which needn't be in equilibrium with this compound.", "search": "One Si atom was replaced in each of 4 of its planes. At each site, PET-MAD relaxed 32 starts up to 1.5 Å off the site, and DFT the lowest one or two that stayed within 2.4 Å of it and left the other atoms on theirs. Any structure in which whole planes of the film had slid was set aside, even if lower, since these values are for the unfaulted film. The guest may be lower between the atoms, on top of the face, or where a neighbour has filled the site, none of which is sought here, and nor is any barrier.", "known_errors": ["Our check against measurements, mostly quoted ones, had only lone atoms in pure metals, with no halogen and only two on a lattice site. It added the interstitials' zero-point energies. For the deepest H's energy against the enthalpy of solution in the bulk, in 14 cases (H), rev-vdW-DF2 was off by a mean 0.11 eV (24% of their mean size), and by 21% in the changes between them, which met our mark. The first figure is 42% in RPBE, 52% in BEEF-vdW and 23% in r²SCAN+rVV10. For the face's state against the deepest, beside the enthalpy of segregation, in 15 cases (C, S, Si and H), rev-vdW-DF2 was off by a mean 0.29 eV (23% of their mean size), and by 56% in the changes between them, which missed our mark. The first figure is 25% in RPBE, 25% in BEEF-vdW and 30% in r²SCAN+rVV10. Those on a lattice site were off by 0.70 eV (50%) and 0.75 eV (79%), against measurements that we had marked beforehand as weak.", "In random samples, the differences between a case's states and tops moved by a mean 0.01 eV (1% of their mean size) and at most 0.10 eV, in 174 cases, with two more k-points each way in rev-vdW-DF2. Lone atoms' formation energies then moved by a mean 0.01 eV (1% of their mean size) and at most 0.14 eV, in 171 cases. The Bader charges' grid wasn't tested.", "Our DFT code, a second code with its own datasets, differed on the energies between states and tops by a mean 0.02 eV (1% of their mean size) and at most 0.14 eV, in 122 cases, and in r²SCAN+rVV10 by a mean 0.02 eV (1% of their mean size) and at most 0.15 eV, in 122 cases. It didn't repeat the formation energies.", "On lattice sites, a larger slab moved those differences in rev-vdW-DF2 by a mean 0.11 eV (13% of their mean size) and at most 0.53 eV, in 18 cases, and the formation energies by a mean 0.09 eV (5% of their mean size) and at most 0.59 eV, in 20 cases.", "Between the atoms, a larger slab moved those differences in rev-vdW-DF2 by a mean 0.08 eV (4% of their mean size) and at most 0.37 eV, in 9 cases, and the formation energies by a mean 0.05 eV (4% of their mean size) and at most 0.20 eV, in 9 cases.", "With three times the starts, on the same potential, 1 of 119 states and 1 of 15 tops were new or over 0.05 eV lower."], "sites": [{"site_under_the_outermost_atoms_Å": 0.0, "the_guest_lies": "in the site", "formation_energy_eV": {"rev-vdW-DF2": 1.01, "RPBE": 0.88, "BEEF-vdW": 0.94, "r²SCAN+rVV10": 1.15, "range": "0.27 eV, 27% of their mean size", "signs": "agree"}, "energy_over_that_at_4.6_Å_eV": {"rev-vdW-DF2": -1.22, "RPBE": -1.39, "BEEF-vdW": -1.54, "r²SCAN+rVV10": -1.27, "range": "0.32 eV, 24% of their mean size", "signs": "agree"}, "in_rev-vdW-DF2": {"move_off_the_site_Å": 0.55, "height_over_the_clean_face's_outermost_atoms_Å": 0.55, "nearest_neighbours_Å": {"Si": [2.75, 2.78, 3.26, 3.29], "Ti": [2.76, 2.78, 2.89, 3.11]}, "bader_charge_e": -0.52, "largest_move_of_a_film_atom_Å": 0.11, "it_and_its_neighbours_Å": "Ag 0.00 0.00 0.55; Si -2.70 -0.05 0.08; Ti 0.79 2.37 -0.62; Ti -1.29 -2.15 -0.64; Si 1.37 -2.10 -0.65; Ti 2.83 -0.06 -0.05; Ti -1.27 0.59 -2.23; Si 1.45 0.58 -2.30; Si -1.99 2.37 -0.58"}}, {"site_under_the_outermost_atoms_Å": 0.5, "the_guest_lies": "in the site", "formation_energy_eV": {"rev-vdW-DF2": 0.86, "RPBE": 0.79, "BEEF-vdW": 0.91, "r²SCAN+rVV10": 0.94, "range": "0.15 eV, 17% of their mean size", "signs": "agree"}, "energy_over_that_at_4.6_Å_eV": {"rev-vdW-DF2": -1.36, "RPBE": -1.49, "BEEF-vdW": -1.56, "r²SCAN+rVV10": -1.48, "range": "0.20 eV, 14% of their mean size", "signs": "agree"}, "in_rev-vdW-DF2": {"move_off_the_site_Å": 0.6, "height_over_the_clean_face's_outermost_atoms_Å": 0.04, "nearest_neighbours_Å": {"Si": [2.51, 2.6, 2.81, 2.93], "Ti": [2.73, 2.91, 2.96]}, "bader_charge_e": -0.4, "largest_move_of_a_film_atom_Å": 0.2, "it_and_its_neighbours_Å": "Ag 0.00 0.00 0.04; Si -0.64 -2.43 -0.01; Si 1.39 2.20 -0.10; Ti -1.47 2.30 -0.05; Si -2.75 0.14 -0.55; Ti 2.84 0.07 -0.60; Si 1.94 -2.20 0.06; Ti 0.76 -1.66 -2.30"}}, {"site_under_the_outermost_atoms_Å": 2.8, "the_guest_lies": "in the site", "formation_energy_eV": {"rev-vdW-DF2": 2.03, "RPBE": 2.09, "BEEF-vdW": 2.29, "r²SCAN+rVV10": 2.21, "range": "0.26 eV, 12% of their mean size", "signs": "agree"}, "energy_over_that_at_4.6_Å_eV": {"rev-vdW-DF2": -0.19, "RPBE": -0.19, "BEEF-vdW": -0.19, "r²SCAN+rVV10": -0.22, "range": "0.03 eV, 15% of their mean size", "signs": "agree"}, "in_rev-vdW-DF2": {"move_off_the_site_Å": 0.06, "height_over_the_clean_face's_outermost_atoms_Å": -2.79, "nearest_neighbours_Å": {"Si": [2.57, 2.6, 2.63, 2.75, 2.76, 3.08], "Ti": [2.69, 2.7, 2.77, 2.8, 2.86]}, "bader_charge_e": -0.64, "largest_move_of_a_film_atom_Å": 0.18, "it_and_its_neighbours_Å": "Ag 0.00 0.00 -2.79; Si 1.37 2.12 -2.30; Si -0.79 -2.42 -2.29; Si 1.25 -0.62 -0.56; Ti 0.68 -1.83 -4.64; Ti -1.48 2.18 -2.20; Si -2.75 0.02 -2.87; Si 1.32 0.61 -5.13; Ti -1.47 -0.65 -0.53; Ti 2.80 0.00 -2.82; Ti -1.42 0.64 -5.19; Si -0.03 1.45 -0.08"}}, {"site_under_the_outermost_atoms_Å": 4.6, "the_guest_lies": "in the site", "formation_energy_eV": {"rev-vdW-DF2": 2.22, "RPBE": 2.27, "BEEF-vdW": 2.48, "r²SCAN+rVV10": 2.42, "range": "0.26 eV, 11% of their mean size", "signs": "agree"}, "in_rev-vdW-DF2": {"move_off_the_site_Å": 0.08, "height_over_the_clean_face's_outermost_atoms_Å": -4.51, "nearest_neighbours_Å": {"Si": [2.59, 2.6, 2.67, 2.7, 2.8], "Ti": [2.65, 2.66, 2.82, 2.84, 2.89]}, "bader_charge_e": -0.62, "largest_move_of_a_film_atom_Å": 0.18, "it_and_its_neighbours_Å": "Ag 0.00 0.00 -4.51; Si -0.75 1.80 -2.80; Si 1.40 -2.09 -5.18; Ti -1.41 -2.14 -5.20; Ti 0.72 2.47 -5.16; Si 1.32 -0.64 -2.28; Si -2.70 0.00 -4.56; Si 1.34 0.64 -6.88; Ti 2.82 -0.01 -4.56; Ti -1.43 -0.62 -2.13; Ti -1.40 0.65 -6.95"}}], "run_times": ["rev-vdW-DF2 single points on a crystal at several volumes in VASP, 3 runs (1 to 6 atoms): 347 to 784 s each on 16 vCPUs (AMD EPYC).", "RPBE single points on a crystal at several volumes in VASP, 3 runs (1 to 6 atoms): 23 to 281 s each on 16 vCPUs (AMD EPYC).", "BEEF-vdW single points on a crystal at several volumes in VASP, 3 runs (1 to 6 atoms): 395 to 917 s each on 16 vCPUs (AMD EPYC).", "r²SCAN+rVV10 single points on a crystal at several volumes in VASP, 3 runs (1 to 6 atoms): 118 to 1,004 s each on 16 vCPUs (AMD EPYC).", "a search with the learned potential PET-MAD, 5 runs (60 atoms): 39 to 58 s each on 16 vCPUs (AMD EPYC, Intel Xeon).", "rev-vdW-DF2 relaxation of a slab in VASP, with the learned potential PET-MAD choosing the steps, 7 runs (60 atoms): 686 to 1,246 s each on 16 vCPUs (AMD EPYC, Intel Xeon).", "rev-vdW-DF2 single point on a slab in VASP, with Bader's charges by critic2, 5 runs (60 atoms): 597 to 2,418 s each on 16 vCPUs (AMD EPYC, Intel Xeon).", "RPBE, BEEF-vdW and r²SCAN+rVV10 single points on a slab in VASP, 5 runs (60 atoms): 2,307 to 3,960 s each on 16 vCPUs (AMD EPYC, Intel Xeon).", "rev-vdW-DF2 test for spin in VASP, 5 runs (60 atoms): 1,375 to 6,029 s each on 16 vCPUs (AMD EPYC, Intel Xeon)."]}